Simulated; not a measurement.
{"formula": "Ca2Ni9Ga", "space_group": "Cmmm", "property": "magnetocrystalline anisotropy and orbital moments", "method": {"name": "r²SCAN with spin–orbit coupling, in the projected form, by second variation, summed by tetrahedra, without the spins' canting", "program": "dft", "known_error": "On 20 ferromagnetic metals in our tests, given their measured structures and orders, it had the measured easy direction for 16 and the anisotropy constant within a factor of two for 10, but another order can reverse its sign. r²SCAN has no unique form for spins that can tilt. On 60 random magnets with small cells, in the DFT code but with smearing, older PAW data and coarser k-meshes, the spin–orbit part in its multicollinear form, which we trust less, differed from the projected form's by a median of 21%, and had the other sign for 6."}, "notes": ["The anisotropy is for 0 K, and includes the dipolar energy. We haven't tested the orbital moments against measurements.", "An element's sites are numbered as they come in the structure.", "The remaining notes are on the crystal's structure and ground state.", "r²SCAN can give a metal moments that are too large, or that the real one lacks, and can choose the wrong order."], "caution": "Some of these results are doubtful; see the notes after them.", "structure": {"cell": {"a": 4.897, "b": 8.52, "c": 7.842}, "sites": [["Ca", "4k", 0, 0, 0.2378], ["Ni", "2b", 0.5, 0, 0], ["Ni", "4e", 0.25, 0.25, 0], ["Ni", "4f", 0.25, 0.25, 0.5], ["Ni", "8n", 0, 0.3294, 0.2481], ["Ga", "2c", 0.5, 0, 0.5]], "relaxed_in": "r²SCAN", "starting_structure": "a calculated one, made by putting other elements into a structure from the Materials Project or the Crystallography Open Database and relaxing it with the learned potential PET-OMat"}, "values": {"anisotropy_constant_MJ_per_m3": 0.15, "anisotropy_energy_meV_per_magnetic_atom": 0.021, "easy_axis": "c", "hard_axis": "b", "direction_is_clear_of_the_k_point_error": false, "spin_magnetisation_T": 0.22, "orbital_moments_μB": {"spins along c": {"Ni1": 0.045, "Ni2": 0.047, "Ni3": 0.018, "Ni4": 0.029}, "spins along a": {"Ni1": 0.046, "Ni2": 0.038, "Ni3": 0.016, "Ni4": 0.033}}}, "ground_state": {"method": "r²SCAN", "program": "dft", "energy_above_hull_meV_per_atom": 7, "magnetic_order": "ferromagnetic", "kind_of_order_is_decided_in_this_method": false}, "notes_on_the_results": {"notes": ["Spin–orbit coupling is added to the collinear state by second variation. In r²SCAN the spin moments within atomic spheres are Ca −0.04, Ni1 0.64, Ni2 0.60, Ni3 0.23, Ni4 0.36 μB.", "The easiest direction comes out as c. Spins along a cost 0.0212 meV per magnetic atom more, and along b, the hardest, 0.0221. The barrier between the first two is K = 0.145 MJ/m³, to within about 0.084 from the k-points and how they are summed. K is too near its error, so which direction is easier isn't settled.", "In meV per magnetic atom, the energy along a less that along c is made of +0.046 from spin–orbit coupling in second variation with smearing, −0.025 from removing the smearing and +0.000 from the dipolar fields between the atoms (without a sample's shape). Half the change in each element's spin–orbit energy is Ca +0.000, Ni +0.047, Ga −0.001. That splits what two elements cause together equally between them, and would add up to the first part if second order were exact. The shares leave out what removing the smearing adds, so they are at best a rough guide to which element causes the anisotropy.", "Orbital moments are means over a site's atoms, projected on orthogonalised (Löwdin) atomic orbitals, in second variation, and positive where parallel to the atom's spin.", "The anisotropy field 2|K|/M would be 1.65 T and the hardness 1.94, but no field, magnetic hardness or energy product is given as a value, since K's sign isn't settled.", "The dipolar part is summed over the spin density of the run without spin–orbit coupling. It leaves out each atom's field on itself, taking an atom to be all the points that lie nearest to it. With touching spheres as the atoms, it would be +0.0000 meV per magnetic atom, in place of −0.0001.", "In its projected form, r²SCAN sees the spin density only along the direction that is being tested, so a tilt of the spins away from that direction has no exchange field. Symmetry lets the spins cant when they lie along some of these directions. The projected form leaves out the energy of that canting, which can exceed the whole anisotropy, and reverse its sign.", "The finest k-mesh has 2,048 points. The directions' energies are summed on it by tetrahedra, which have no smearing but converge more slowly with the k-mesh. The density, the spin and orbital moments and the elements' shares have a Gaussian smearing of 0.1 eV. The PAW data and the cutoff, of 528 eV, are the defaults of the DFT code.", "The remaining notes are on the crystal's structure and ground state.", "The magnetic order is undecided, since the lowest states are too close to rank with confidence."]}, "run_times": {"this_property": ["r²SCAN single point (12 atoms, 256 k-points, spin-polarised): 62 s on 8 vCPUs (Intel Xeon).", "NumPy and SciPy, dipolar sum over the spin density: 11 s on 8 vCPUs (Intel Xeon).", "r²SCAN single point with force-theorem magnetic anisotropy, continued from the converged state (12 atoms, 256 k-points, 2,048-point k-mesh for the non-self-consistent bands, spin-polarised): 9.5 min on 8 vCPUs (Intel Xeon).", "Together these used 86 vCPU-minutes."]}}